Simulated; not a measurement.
{"material": "amorphous C₅₀H₅₀ at 1.605 g/cm³", "nominal_atomic_percent": {"C": 50.0, "H": 50.0}, "how_its_cells_were_made": "Learned potentials (NEPs) cooled 6 melts of about 152 atoms (starting temperature 4000 K) at 8.8 to 35 K/ps, at the stated density. Of several coolings of each, the amorphous one of lowest energy was annealed by the learned potential PET-MAD. The amorphous ones were 5 from NEP89. VASP, in r²SCAN+rVV10 without spin, then relaxed each glass's atoms at 0 K. Springs hindered gas molecules from forming while it was hot. The density is an input. So fast a quench leaves far more dangling bonds than a real film has, and the composition may really crystallise or unmix.", "remarks": ["Some of these results are doubtful; see the notes after them."], "cell": "Number 2 of 4. One cell's values scatter about the glass's.", "atoms_in_the_cell": {"C": 76, "H": 76}, "structure": {"method": "A learned potential's quench, last relaxed in r²SCAN+rVV10 by our DFT code.", "cubic_cell_side_angstrom": 10.078, "positions_angstrom": {"C": [[3.34, 9.43, 5.04], [1.29, 8.3, 4.24], [1.3, 1.56, 6.01], [5.42, 5.6, 5.41], [2.87, 5.13, 2.63], [6.5, 4.36, 0.82], [7.19, 6.37, 2.39], [4.35, 3.87, 3.86], [6.68, 7.77, 2.66], [6.78, 4.94, 5.51], [0.97, 2.19, 7.3], [4.03, 1.52, 4.17], [8.52, 3.1, 5.23], [3.36, 2.9, 7.1], [0.17, 9.54, 6.42], [5.12, 1.37, 9.54], [7.77, 5.74, 6.1], [8.17, 9.65, 3.35], [2.98, 1.52, 3.28], [9.57, 2.35, 7.54], [9.21, 5.36, 5.99], [4.55, 5.13, 4.31], [5.08, 9.16, 8.36], [5.18, 3.98, 0.04], [7.74, 9.15, 8.89], [4.61, 0.32, 8.62], [7.48, 8.56, 3.62], [1.91, 9.65, 4.58], [3.57, 8.02, 1.0], [7.58, 1.51, 1.89], [9.92, 0.34, 1.77], [7.54, 6.83, 6.99], [4.99, 2.75, 9.23], [7.08, 3.61, 5.16], [0.54, 1.02, 2.95], [6.2, 5.71, 1.47], [5.56, 0.76, 0.64], [4.9, 2.65, 4.33], [4.32, 0.3, 4.91], [4.64, 5.76, 6.77], [6.06, 1.3, 1.91], [2.09, 7.93, 1.01], [7.91, 3.46, 8.93], [0.36, 0.92, 0.39], [3.3, 3.87, 2.85], [5.6, 0.23, 5.54], [1.7, 4.72, 7.78], [2.84, 2.6, 2.32], [9.69, 4.58, 3.6], [4.7, 3.24, 7.8], [2.31, 2.45, 1.08], [4.25, 8.11, 7.77], [4.83, 4.73, 7.88], [2.78, 8.1, 7.82], [2.04, 3.23, 7.81], [6.42, 8.46, 8.62], [6.42, 7.38, 7.55], [1.07, 0.21, 5.71], [8.39, 0.21, 2.0], [1.94, 0.44, 3.29], [0.13, 6.38, 8.82], [7.74, 4.5, 10.03], [5.04, 7.08, 7.33], [4.92, 5.1, 9.16], [0.67, 5.17, 8.76], [1.39, 6.85, 1.36], [9.13, 2.54, 8.9], [1.9, 1.18, 0.43], [9.54, 4.21, 5.07], [6.47, 1.29, 5.6], [9.71, 2.17, 10.08], [1.97, 5.49, 1.5], [8.59, 2.24, 6.49], [6.13, 2.56, 4.97], [3.54, 6.01, 3.65], [7.57, 1.32, 6.54]], "H": [[1.48, 5.08, 6.77], [7.82, 1.99, 0.95], [5.54, 9.76, 0.61], [0.34, 3.93, 3.12], [9.48, 2.8, 0.85], [4.05, 7.05, 1.07], [4.43, 3.96, 0.84], [6.18, 7.89, 9.54], [3.59, 5.78, 6.49], [7.86, 2.2, 2.69], [3.93, 8.54, 0.12], [1.55, 8.82, 0.77], [6.58, 8.31, 1.71], [2.62, 5.23, 8.08], [8.6, 0.07, 4.21], [8.32, 8.56, 9.6], [3.38, 3.42, 6.14], [0.05, 8.48, 6.3], [0.32, 6.95, 1.45], [8.33, 9.21, 7.98], [8.19, 6.44, 1.92], [2.45, 0.35, 0.86], [9.66, 10.02, 7.18], [8.62, 4.54, 0.61], [2.55, 5.31, 0.57], [1.17, 4.75, 1.45], [2.24, 3.34, 0.47], [7.31, 5.83, 3.32], [3.91, 8.62, 1.86], [2.22, 1.22, 9.47], [10.04, 5.61, 3.48], [2.43, 7.67, 8.77], [1.81, 7.85, 3.4], [8.64, 2.42, 4.38], [7.45, 8.22, 4.66], [5.25, 5.63, 2.0], [7.69, 5.48, 9.54], [0.23, 8.39, 3.99], [2.79, 6.28, 4.41], [6.05, 6.43, 0.66], [10.02, 0.92, 3.85], [7.05, 2.77, 8.96], [1.12, 1.35, 8.01], [8.75, 4.48, 3.06], [7.81, 3.96, 7.97], [6.66, 3.64, 1.61], [0.17, 9.38, 1.79], [2.2, 9.79, 2.52], [4.86, 6.12, 9.47], [1.86, 2.14, 5.29], [5.58, 2.25, 2.15], [3.92, 6.97, 3.29], [8.01, 9.61, 1.24], [5.46, 2.8, 7.14], [5.86, 9.4, 6.07], [3.58, 8.5, 5.53], [0.35, 7.15, 8.09], [0.61, 2.08, 2.77], [0.18, 0.15, 9.7], [0.44, 3.82, 5.39], [7.62, 0.07, 9.31], [3.63, 0.52, 8.19], [9.52, 5.1, 6.99], [1.37, 7.61, 5.09], [9.5, 6.64, 9.59], [3.37, 1.85, 6.84], [5.66, 7.69, 3.06], [8.47, 7.27, 7.34], [7.52, 0.61, 7.34], [0.41, 4.45, 9.52], [2.19, 3.01, 8.86], [9.79, 6.25, 5.72], [5.66, 6.64, 5.15], [2.33, 9.09, 7.73], [2.35, 7.48, 7.03], [5.82, 0.6, 2.72]]}}, "density": {"method": "It's an input.", "g_per_cm3": 1.6}, "pressure": {"method": "The static pressure at that density, in r²SCAN+rVV10 by our DFT code.", "known_error": "It was within 1.5 GPa of VASP's in 19 films. It depends on the quench, and isn't a prediction of a deposited film's stress.", "gpa": 3.5}, "thermal_conductivity": {"method": "Calculated by the harmonic theory of Allen and Feldman, in r²SCAN+rVV10 without spin, by our plane-wave PAW DFT code. That relaxed the cell's atoms again at its volume, to 0.003 eV/Å, and found its force constants by perturbation theory, at 500 eV and the k-point (¼, ¼, ¼). They were interpolated to 4×4×4 wavevectors. The long-ranged forces of the Born charges are left out in this cell, where the filled and empty levels at that k-point, which may be a defect's, lie within 0.5 eV, and the levels there are smeared by 0.05 eV. A mode's diffusivity sums its couplings to the others by the heat flux, and we gave that sum's delta function a Gaussian's standard deviation of 2.4 meV, which is four spacings of the lower half of the modes. The modes have Bose–Einstein statistics, and the structure is frozen at every temperature. Anharmonicity, the long free paths of sound waves, any electrons' heat and a film's interfaces are left out.", "known_error": "It failed its check, and can read far too low. For 17 films of silicon nitride, silicon and carbon at room temperature, it gave a median 0.7 of the measured value, and 0.4 to 1.0 for eight in ten. It told them apart no better than one constant does. Hydrogenated silicon came out at a third of the measured value, and a bulk diamond-like carbon at under a tenth. Three carbon films read 0.8 to 1.5 at room temperature, and 0.4 to 0.9 at 100 K.", "at_300_k_w_per_m_k": 0.736, "along_x_y_and_z_at_300_k_w_per_m_k": [0.796, 0.784, 0.628], "by_temperature_w_per_m_k": {"100 K": 0.314, "150 K": 0.46, "200 K": 0.573, "250 K": 0.663, "300 K": 0.736, "400 K": 0.848, "500 K": 0.925, "600 K": 0.979}}, "notes_on_the_results": {"remarks": ["1 of the 6 melts ended with crystallites or stacked layers, and is left out.", "At this density 1 of the 6 melts ended with a large hole, or with no network that runs through the cell in all three directions, and is left out."]}, "run_times": ["r²SCAN+rVV10 relaxation, perturbation theory and Allen–Feldman sums in our DFT code (152 atoms): 765 s on 16 vCPUs (AMD EPYC)."]}